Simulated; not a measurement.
{"material": "amorphous Sb₅₇S₄₃", "family": "infrared chalcogenide glasses", "design": {"base": "Sb", "second": "S", "second_percent": 43, "third": null, "third_percent": 0, "fourth": null, "fourth_percent": 0}, "nominal_atomic_percent": {"S": 43.0, "Sb": 57.0}, "method": "One cell of this glass, which learned potentials quenched from the melt and DFT then relaxed. One cell's values scatter about the glass's. The melts were cooled under a load, which was chosen to bring six trial glasses near their measured densities. So fast a quench leaves more disorder than a real glass has, and the composition may really crystallise or unmix. VASP then calculated the cells in r²SCAN+rVV10 at one k-point, without spin. A cell counts as relaxed if no force is over 0.15 eV/Å. A learned potential proposes how the ions follow a strain or a field, and directions in which it slides are pinned. That can leave one cell's modulus a fifth too high. The moduli are Voigt's averages, an upper bound. Neighbours are counted within 0.4 Å of the sum of their covalent radii but not across four-membered rings, and their means are over the atoms. The mean bond length averages each kind of bond's median. The formation energy is from the elements' crystals and molecules, whose runs had their own cutoff and k-meshes, with no correction. The electrons' responses are plain r²SCAN's. The spectrum is of independent electrons on a finer mesh, with the empty bands raised by HSE06's shift. Tauc's line is fitted where α is 100,000 to 400,000 per cm. The index is at 1550 nm, from that spectrum alone. The index leaves out the defects' absorption, below the Tauc gap or under 0.25 eV in r²SCAN. A nearly gapless cell's index can be a fifth from the others'.", "check_against_measurements": {"summary": "Against measurements on chalcogenide films and glasses, this method's mean error, and its root-mean-square error in a change, were: density 3% low and 4% (32 cases, and 1 with no value); Young's modulus 14% low and 20% (32 cases); index 7% high and 11% (18 cases); dielectric constant κ 4% high and 24% (8 cases, and 2 with no value); Tauc gap 22% low and 29% (27 cases). Over amorphous materials of all sorts, they were 1% high and 2% for 50 bond lengths, and 1% high and 13% for 53 coordination numbers. Between like materials the Tauc gap did no better than predicting no change. There were too few cases to judge dielectric constant κ. No formation energy or thermal conductivity was compared.", "properties": {"density": {"bar": "met", "least_change_taken_as_resolved": "10%"}, "Young's modulus": {"bar": "missed, with an error in a change of 20%, against a bar of 13% and 44% for predicting no change", "least_change_taken_as_resolved": "22%"}, "refractive index": {"bar": "missed, with an error in a change of 11%, against a bar of 3.5% and 22% for predicting no change", "least_change_taken_as_resolved": "13%"}, "mean bond length": {"bar": "missed, with an error in a change of 2.7% among films, against a bar of 2% and 22% for predicting no change", "least_change_taken_as_resolved": "4%"}, "mean coordination number": {"bar": "missed, with an error in a change of 13% (15% among films), against a bar of 10% and 69% for predicting no change", "least_change_taken_as_resolved": "17%"}}, "failed": {"Tauc gap, between like materials": "an error in a change of 29%, against a bar of 9% and 24% for predicting no change"}}, "atoms_in_the_cell": {"S": 42, "Sb": 56}, "density_g_per_cm3": 4.76, "youngs_modulus_gpa": 26.6, "mean_coordination": 2.714, "mean_bond_length_angstrom": 2.633, "formation_energy_ev_per_atom": -0.098, "refractive_index": 3.75, "tauc_gap_ev": 0.918, "bulk_modulus_gpa": 19.259, "shear_modulus_gpa": 10.474, "hse06_gap_between_levels_at_gamma_ev": 0.976, "failures": ["It gave no response to a field. The electrons didn't reach self-consistency."], "structure_from_the_learned_potential": {"cubic_cell_side_angstrom": 14.126, "positions_angstrom": {"S": [[2.265, 4.943, 12.284], [0.066, 7.464, 11.093], [2.608, 13.99, 4.117], [2.847, 8.806, 5.334], [13.589, 6.732, 7.628], [5.024, 6.514, 4.429], [10.49, 6.577, 0.052], [5.984, 9.262, 9.62], [3.453, 2.96, 5.024], [4.794, 7.899, 12.749], [13.612, 12.41, 2.086], [6.01, 10.229, 6.254], [8.512, 4.58, 8.938], [6.257, 1.566, 8.567], [2.871, 9.821, 8.26], [8.189, 11.435, 3.51], [8.947, 11.013, 7.361], [1.171, 11.338, 11.188], [2.669, 5.873, 6.819], [12.153, 3.335, 8.456], [7.662, 2.608, 11.553], [11.438, 9.194, 9.397], [5.699, 9.317, 2.199], [6.928, 3.569, 4.001], [7.993, 7.506, 7.723], [2.59, 10.867, 2.749], [8.763, 0.861, 3.058], [6.194, 11.138, 12.481], [3.28, 2.934, 8.519], [5.707, 13.158, 1.379], [11.213, 13.096, 5.243], [5.669, 4.346, 13.492], [11.308, 9.571, 5.195], [0.604, 1.219, 6.663], [5.88, 0.273, 4.977], [9.221, 1.929, 6.397], [5.152, 5.526, 9.851], [10.902, 13.606, 8.738], [10.718, 5.611, 6.178], [8.972, 9.469, 12.087], [0.53, 11.683, 5.84], [8.551, 6.619, 3.216]], "Sb": [[13.925, 6.233, 0.991], [12.281, 2.46, 3.879], [8.313, 5.346, 6.595], [8.251, 9.182, 5.88], [8.631, 3.067, 0.646], [4.764, 8.434, 7.415], [5.185, 1.958, 3.374], [0.427, 2.088, 1.997], [6.389, 5.565, 2.662], [11.832, 2.125, 10.663], [0.435, 1.099, 10.313], [6.552, 13.25, 9.009], [4.326, 11.979, 13.855], [3.637, 8.219, 3.052], [10.836, 13.92, 2.184], [2.381, 6.511, 10.395], [12.203, 4.59, 12.066], [10.698, 4.293, 2.25], [5.695, 11.557, 3.268], [3.868, 5.936, 13.884], [1.277, 4.612, 8.434], [12.406, 6.724, 3.387], [0.783, 12.207, 13.549], [0.164, 13.817, 4.573], [8.731, 7.948, 1.088], [12.405, 3.059, 0.324], [9.136, 11.794, 1.224], [3.747, 13.115, 9.689], [4.157, 0.253, 12.24], [7.416, 13.217, 11.871], [11.487, 0.991, 6.822], [8.403, 13.869, 5.191], [5.31, 3.294, 11.265], [13.485, 12.553, 9.862], [9.588, 11.546, 10.829], [11.357, 11.344, 7.075], [10.992, 9.659, 1.823], [13.581, 8.708, 5.153], [9.325, 4.875, 12.633], [2.9, 11.377, 5.216], [6.484, 7.255, 11.04], [1.708, 4.659, 2.515], [8.584, 2.105, 9.151], [10.831, 7.956, 11.528], [12.282, 9.671, 13.34], [11.416, 5.704, 8.526], [0.816, 8.839, 0.049], [13.935, 4.677, 4.742], [0.198, 10.159, 2.558], [12.048, 12.452, 12.388], [4.554, 4.336, 6.894], [1.412, 0.838, 13.01], [3.772, 10.359, 10.548], [2.992, 0.922, 6.508], [10.428, 1.059, 13.736], [13.838, 8.8, 9.098]]}}, "structure_relaxed_by_dft": {"cubic_cell_side_angstrom": 14.176, "positions_angstrom": {"S": [[2.245, 4.966, 12.241], [0.166, 7.502, 11.05], [2.698, 13.978, 4.132], [2.957, 8.83, 5.453], [13.621, 6.804, 7.577], [5.199, 6.586, 4.566], [10.199, 6.602, 14.001], [5.984, 9.291, 9.748], [3.606, 2.933, 4.888], [5.085, 7.681, 12.977], [13.687, 12.479, 2.123], [6.081, 10.277, 6.393], [8.606, 4.497, 8.944], [6.326, 1.41, 8.616], [2.908, 9.777, 8.384], [8.252, 11.431, 3.58], [9.04, 11.013, 7.457], [1.022, 11.502, 10.975], [2.579, 5.834, 6.658], [12.218, 3.423, 8.17], [7.6, 2.541, 11.568], [11.59, 9.35, 9.533], [5.717, 9.374, 2.321], [7.076, 3.61, 4.188], [8.09, 7.552, 7.984], [2.615, 10.863, 2.864], [8.743, 0.782, 3.126], [6.249, 11.145, 12.615], [3.406, 3.036, 8.452], [5.733, 13.147, 1.458], [11.152, 13.041, 5.166], [5.365, 3.934, 13.686], [11.433, 9.444, 5.406], [0.712, 1.525, 6.503], [5.96, 0.291, 5.063], [9.26, 1.895, 6.415], [5.315, 5.449, 10.018], [10.865, 13.703, 8.641], [10.638, 5.734, 6.095], [9.174, 9.597, 12.3], [0.585, 11.821, 5.948], [8.617, 6.646, 3.158]], "Sb": [[13.945, 6.146, 1.104], [12.141, 2.566, 3.772], [8.276, 5.448, 6.698], [8.276, 9.154, 6.066], [8.511, 3.218, 0.866], [4.777, 8.457, 7.463], [5.463, 1.927, 3.374], [0.374, 1.991, 2.227], [6.479, 5.526, 2.756], [11.96, 2.219, 10.399], [0.624, 1.426, 10.229], [6.662, 13.192, 9.234], [4.382, 11.929, 13.998], [3.697, 8.224, 3.202], [10.758, 13.997, 2.049], [2.452, 6.575, 10.407], [11.628, 4.631, 11.925], [10.96, 4.335, 1.841], [5.752, 11.603, 3.409], [3.836, 5.799, 13.955], [1.379, 4.59, 8.452], [12.43, 6.781, 3.465], [0.344, 12.336, 13.257], [0.227, 14.155, 4.437], [8.669, 8.07, 1.069], [12.433, 2.85, 14.009], [9.127, 11.751, 1.232], [3.854, 13.051, 9.819], [4.049, 0.17, 12.387], [7.57, 13.213, 12.095], [11.549, 0.905, 6.671], [8.474, 13.741, 5.253], [5.232, 3.179, 11.304], [13.642, 12.982, 9.614], [9.825, 11.619, 10.96], [11.447, 11.33, 7.107], [10.991, 9.633, 1.869], [13.733, 8.692, 5.291], [8.756, 4.75, 12.624], [2.866, 11.528, 5.352], [6.672, 7.184, 11.127], [1.631, 4.58, 2.728], [8.689, 2.008, 9.028], [11.001, 7.971, 11.766], [12.446, 9.731, 13.542], [11.45, 5.759, 8.42], [0.79, 8.714, 0.284], [13.833, 4.65, 4.864], [0.227, 10.263, 2.695], [12.047, 13.358, 12.016], [4.573, 4.447, 6.711], [1.309, 0.948, 13.013], [3.848, 10.282, 10.659], [3.052, 0.972, 6.451], [10.083, 1.183, 13.726], [13.925, 8.889, 9.084]]}}, "run_times": ["melt and quench on a learned NEP in LAMMPS, and an anneal on PET-MAD-S 1.6, 6 runs (98 to 102 atoms): 1,175 to 1,272 s each on 4 vCPUs (AMD EPYC).", "r²SCAN+rVV10 relaxation in VASP, 6 runs (98 to 102 atoms): 535 to 1,653 s each on 16 vCPUs (AMD EPYC, Intel Xeon).", "r²SCAN response to a field in VASP, with no result, 2 runs: 93 to 10,488 s each on 16 vCPUs (AMD EPYC).", "r²SCAN+rVV10 elastic constants in VASP, 6 runs (98 to 102 atoms): 758 to 1,712 s each on 16 vCPUs (AMD EPYC, Intel Xeon).", "HSE06 levels in VASP, 4 runs (98 to 102 atoms): 199 to 247 s each on 16 vCPUs (AMD EPYC, Intel Xeon).", "r²SCAN optical spectrum in VASP, 4 runs (98 to 102 atoms): 400 to 826 s each on 16 vCPUs (Intel Xeon).", "r²SCAN response to a field in VASP, 2 runs (102 atoms): 2,632 to 3,773 s each on 16 vCPUs (AMD EPYC).", "r²SCAN+rVV10 force constants in VASP, 2 runs (102 atoms): 522 to 708 s each on 16 vCPUs (AMD EPYC)."]}